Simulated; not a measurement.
{"formula": "CaZr(BO3)2", "space_group": "R-3", "property": "relaxed structure and formation energy", "method": {"name": "r²SCAN", "program": "dft", "known_error": "On oxides and halides in our tests, it missed measured formation enthalpies by 0.07 eV per atom and volumes by 1% on average. Its competing phases and elements may have used any of our builds. Put on one zero, their energies agreed within 0.13 meV per atom in nine of ten, but about one magnetic run in fifty ended in another state."}, "notes": ["A learned potential took the relaxation's first steps, and DFT finished it. No distortion of lower symmetry was looked for, except any that an order of spins or orbitals brings, so the crystal may be unstable against one.", "The hull is built from a list of measured and predicted phases of these elements, in the same method. Most of those were relaxed by a learned potential and then loosely by DFT, which in a few left the potential's cell as it was.", "In our tests the cohesive energies of 22 transition metals missed by 0.4 eV per atom on average, and a compound carries its elements' errors in proportion.", "Our list of phases has no other structure of this formula, so none was compared.", "The gap in r²SCAN is typically 20 to 30% too narrow, by our tests."], "values": {"formation_energy_eV_per_atom": -3.167, "energy_above_hull_meV_per_atom": 9, "cohesive_energy_eV_per_atom": 6.89, "band_gap_eV": 5.05, "gap_is_direct": true, "least_direct_gap_eV": 5.05, "density_g_per_cm3": 3.64, "volume_Å3_per_atom": 11.35, "magnetic_order": "none", "dimensions_of_bonding": 3, "is_polar": false, "nearest_neighbours_Å": {"B–O": 1.38, "Zr–O": 2.1, "Ca–O": 2.4}, "neighbours": {"Ca": "6 O at 2.40 Å [CaO₆ octahedron]", "Zr": "6 O at 2.10 Å [ZrO₆ octahedron]", "B": "3 O at 1.38 Å", "O": "1 B at 1.38 Å, 1 Zr at 2.10 Å (B–O–Zr 125°) and 1 Ca at 2.40 Å"}, "shortest_distances_of_other_pairs_Å": {"Ca–Zr": 3.92}, "lowest_mixture_of_other_formulas": [{"formula": "CaB2O4", "space_group": "Pccn", "share_of_atoms": 0.7, "formation_energy_eV_per_atom": -2.935, "structure_is_from": "the Materials Project"}, {"formula": "ZrO2", "space_group": "P2_1/c", "share_of_atoms": 0.3, "formation_energy_eV_per_atom": -3.742, "structure_is_from": "the Materials Project"}], "energy_above_that_mixture_meV_per_atom": 9}, "structure": {"cell": {"a": 4.938, "c": 16.123}, "sites": [["Ca", "3a", 0, 0, 0], ["Zr", "3b", 0, 0, 0.5], ["B", "6c", 0, 0, 0.2436], ["O", "18f", 0.0331, 0.2937, 0.2441]], "relaxed_in": "r²SCAN", "before_relaxation": {"source": "a calculated one, made by putting other elements into a structure from the Materials Project or the Crystallography Open Database and relaxing it with the learned potential PET-OMat", "space_group": "R-3", "cell": {"a": 4.973, "c": 16.354}, "sites": [["Ca", "3a", 0, 0, 0], ["Zr", "3b", 0, 0, 0.5], ["B", "6c", 0, 0, 0.243], ["O", "18f", 0.0347, 0.2945, 0.2437]]}}, "notes_on_the_results": {"notes": ["Through its 6 O, Ca shares corners with 6 Zr and 6 B. Through its 6 O, Zr shares corners with 6 Ca and 6 B. Through its 3 O, B shares corners with 3 Ca and 3 Zr.", "The formation energy is relative to fcc Ca, ω-Zr (lower in r²SCAN than its usual form), α-rhombohedral B and O₂ molecules.", "No moments survive from a start with parallel spins.", "The band gap is direct, at the zone-boundary point k = (0, 0.5, 1). Here k is in the reciprocal axes of the conventional cell."]}, "run_times": {"relaxation_and_ground_state": ["The learned potential PET-MAD, first guess at the structure, which DFT may not use (10 atoms): 10 s on 4 vCPUs (Intel Xeon).", "r²SCAN single point, 2 runs (10 atoms): 4 s (98 k-points, spin-polarised) and 11 s (432 k-points) on 4 vCPUs.", "r²SCAN relaxation (10 atoms, 98 k-points, 5 steps): 4 s on 16 vCPUs (AMD EPYC).", "r²SCAN single point with band energies, 3 runs (10 atoms, 98 k-points): from 7 s (bands at 30 k-points) to 14 s (bands at 138 k-points) on 4 vCPUs (AMD EPYC), summing to 30 s.", "Together these used 4.7 vCPU-minutes."]}}